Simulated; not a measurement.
{"material": "amorphous Be₀.₉Ba₀.₁O₀.₈₆N₀.₁ on monolayer MoSe₂", "family": "amorphous insulators on monolayer channels", "design": {"channel": "MoSe2", "host": "Be", "guest": "Ba", "share": 0.1, "nitrogen": 0.1}, "what": "one periodic stack of amorphous Be₀.₉Ba₀.₁O₀.₈₆N₀.₁ and monolayer MoSe₂, with two interfaces", "formula": "Ba9Be79Mo12H8N8O80Se24", "method": "A stack is periodic, with one perfect trigonal prismatic sheet of 12 formula units between the two faces of a film of the insulator. The film was melted and quenched alone by the learned potential PET-MAD, with every mass set to 25 u, and four hydrogens on each face, which extra anions balance (two H₂O in an oxide). Restraints kept it within 21 Å, the anions apart, and each hydrogen on an anion near its face. That potential, with D3's dispersion, laid the sheet on the film and set the stack's height. Then r²SCAN+rVV10 relaxed its atoms for up to about eight steps at Γ, and r²SCAN at one other k-point lined up the sheet and the film's middle by the potentials at their atoms. The insulator's edges are medians over 6 cells of the glass alone, which PET-MAD quenched and r²SCAN relaxed. They are from PBE0 with 1/ε∞ of exact exchange, in one snapshot of PET-MAD's zero-point and 300 K vibrations. The sheet is cut from the 2H crystal, as r²SCAN+rVV10 relaxes that. Its edges are the free sheet's in HSE06, each moved as spin–orbit coupling moves r²SCAN's. The code is our DFT code, but for the crystal, the spin–orbit shifts and the glass's ε∞, which are VASP's.", "check_against_measurements": {"summary": "This method failed its check, against 20 barriers for holes by photoemission on MoS₂ and WS₂ of one or more layers. A change of insulator was 1.31 eV off (root mean square), where 0.5 was allowed and predicting no change gives 1.28. The values were 1.0 eV off, and the worst, one each of TiO₂ and ZnO, 2.5 eV. Three changes of channel on silica were 0.95 eV off, against 0.57. Six conduction edges by internal photoemission were from 0.4 eV too low to 1.4 eV too high. These figures are from before hydrogen was tethered to the anions in the melt. The channel's gap, which the barrier for electrons subtracts, is unchecked, as are the density, the permittivity and the bonds.", "properties": {}}, "caveats": ["The barriers rest on the dipoles of the film's faces, which the potential and the assumed amount of hydrogen set, and the standard errors leave that out. The potential feels no long-range field, and nothing keeps a film unpolarised. So a stack's barriers are for the film's middle, between faces whose own can differ by 2 eV. An insulator that is grown on a sheet may meet it quite differently, and its screening of the sheet's gap isn't included.", "A stack has a gap if r²SCAN gives it over 0.3 eV at its one k-point. The others are averaged in, and the mean is unsound if they are the majority.", "By our own rule, a cell is partly crystallised if its cations' strongest Bragg peak is over half a perfect crystal's. Glassy ones have 0.15 to 0.4 of it, and some lie between.", "The hybrid's gaps of these glasses can miss those of real films by about 2 eV either way. Silica's is 9.9 eV against a measured 8.9 (Afanas'ev and Stesmans, 2000).", "The quick quench leaves defects in some films, such as molecules of water, or silicon with under four anions."], "this_stack": {"electron_barrier_ev": 3.456, "hole_barrier_ev": 1.406, "r2scan_gap_at_one_k_point_ev": 1.421}, "mean_of_all_stacks": {"electron_barrier_ev": 3.432, "hole_barrier_ev": 1.429, "percent_with_a_gap": 93.75}, "partly_crystallised": false, "strongest_bragg_peak_of_the_cations": 0.149, "closest_pair_across_without_hydrogen": {"atoms": "Se–O", "angstrom": 2.98}, "hydrogens_on_no_anion": 0, "oxygens_with_two_or_more_hydrogens": 0, "quench_ps": 15.6, "structure_from_learned_potential": {"lattice_angstrom": [[11.46, 0.0, 0.0], [-5.73, 9.924, 0.0], [0.0, 0.0, 24.509]], "sites_fractional": [["Mo", 0.147, 0.6761, 0.078], ["Se", 0.814, 0.3434, 0.009], ["Se", 0.8115, 0.3433, 0.1433], ["Mo", 0.3147, 0.0112, 0.0791], ["Se", 0.9824, 0.6788, 0.0098], ["Se", 0.98, 0.6756, 0.1447], ["Mo", 0.1481, 0.1801, 0.0786], ["Se", 0.815, 0.8442, 0.0101], ["Se", 0.8125, 0.8432, 0.1459], ["Mo", 0.314, 0.5095, 0.0777], ["Se", 0.9811, 0.1772, 0.01], ["Se", 0.9799, 0.1778, 0.1452], ["Mo", 0.4821, 0.8437, 0.0779], ["Se", 0.147, 0.5098, 0.0104], ["Se", 0.147, 0.5093, 0.1451], ["Mo", 0.4791, 0.3429, 0.077], ["Se", 0.1455, 0.0116, 0.0137], ["Se", 0.1462, 0.0107, 0.146], ["Mo", 0.6479, 0.6786, 0.0772], ["Se", 0.3129, 0.3435, 0.0098], ["Se", 0.3153, 0.3449, 0.1457], ["Mo", 0.8137, 0.0095, 0.0776], ["Se", 0.4798, 0.6769, 0.0101], ["Se", 0.4806, 0.6768, 0.1454], ["Mo", 0.6461, 0.1758, 0.0764], ["Se", 0.3151, 0.8439, 0.0128], ["Se", 0.3142, 0.843, 0.1456], ["Mo", 0.8137, 0.5107, 0.0761], ["Se", 0.4783, 0.1756, 0.0096], ["Se", 0.4824, 0.1786, 0.1453], ["Mo", 0.9781, 0.8422, 0.0787], ["Se", 0.6461, 0.5106, 0.0092], ["Se", 0.6459, 0.5101, 0.1432], ["Mo", 0.98, 0.3435, 0.0773], ["Se", 0.6479, 0.0093, 0.0093], ["Se", 0.6463, 0.0101, 0.1444], ["O", 0.1424, 0.1888, 0.7904], ["O", 0.3985, 0.417, 0.7933], ["O", 0.3669, 0.518, 0.2875], ["O", 0.3992, 0.4266, 0.377], ["O", 0.1085, 0.3235, 0.4868], ["Be", 0.2835, 0.7188, 0.8412], ["Ba", 0.2308, 0.9393, 0.9], ["Be", 0.2722, 0.9721, 0.66], ["Be", 0.4232, 0.5088, 0.4318], ["O", 0.9998, 0.7225, 0.8515], ["Be", 0.5841, 0.1007, 0.5337], ["Be", 0.7879, 0.8625, 0.6482], ["O", 0.7354, 0.6755, 0.7394], ["O", 0.1524, 0.655, 0.6915], ["Be", 0.5014, 0.5499, 0.3207], ["O", 0.9817, 0.0466, 0.314], ["O", 0.6864, 0.9298, 0.4492], ["Be", 0.8313, 0.3004, 0.2885], ["O", 0.9367, 0.2532, 0.5738], ["Be", 0.4562, 0.7214, 0.3791], ["Be", 0.9117, 0.8141, 0.4088], ["O", 0.5894, 0.0983, 0.4336], ["O", 0.6343, 0.5359, 0.3314], ["Be", 0.9712, 0.9259, 0.5055], ["Be", 0.0399, 0.9628, 0.3354], ["O", 0.3416, 0.1977, 0.7341], ["O", 0.6776, 0.2898, 0.6572], ["O", 0.3603, 0.7775, 0.2784], ["Be", 0.1196, 0.5268, 0.7825], ["O", 0.6388, 0.7606, 0.5241], ["O", 0.2314, 0.7044, 0.9014], ["O", 0.4281, 0.792, 0.7267], ["O", 0.2148, 0.1657, 0.4655], ["O", 0.8383, 0.1872, 0.4817], ["O", 0.8227, 0.5713, 0.2549], ["O", 0.4238, 0.036, 0.5353], ["O", 0.4638, 0.8697, 0.3772], ["O", 0.6593, 0.2536, 0.5148], ["Be", 0.1274, 0.6974, 0.6356], ["Be", 0.7637, 0.8159, 0.7602], ["O", 0.8832, 0.9933, 0.5118], ["N", 0.4012, 0.1174, 0.637], ["Be", 0.6485, 0.7666, 0.4573], ["O", 0.178, 0.0597, 0.3654], ["Be", 0.4481, 0.3349, 0.7602], ["O", 0.5464, 0.0644, 0.2952], ["Be", 0.5629, 0.2054, 0.3146], ["O", 0.3015, 0.9309, 0.3265], ["O", 0.395, 0.2583, 0.5486], ["Ba", 0.7506, 0.9936, 0.3375], ["Be", 0.5747, 0.1289, 0.8159], ["Be", 0.4373, 0.9146, 0.3167], ["Be", 0.813, 0.3846, 0.365], ["O", 0.1321, 0.3206, 0.3511], ["Be", 0.7233, 0.1382, 0.7673], ["Be", 0.8572, 0.0628, 0.4586], ["Be", 0.347, 0.6415, 0.2983], ["O", 0.9042, 0.9446, 0.7481], ["N", 0.1804, 0.6969, 0.7907], ["Ba", 0.5429, 0.6267, 0.8655], ["O", 0.8875, 0.5449, 0.3451], ["Be", 0.2619, 0.0232, 0.7448], ["Be", 0.7862, 0.6155, 0.454], ["Be", 0.1134, 0.052, 0.8214], ["Be", 0.8401, 0.6648, 0.8525], ["O", 0.5926, 0.4109, 0.7351], ["O", 0.9966, 0.7497, 0.7407], ["O", 0.1539, 0.7423, 0.3994], ["Be", 0.725, 0.3928, 0.8218], ["N", 0.7246, 0.5233, 0.8316], ["Be", 0.0911, 0.7976, 0.7947], ["Be", 0.0752, 0.7635, 0.4565], ["Ba", 0.4782, 0.591, 0.7008], ["Be", 0.9972, 0.8939, 0.7166], ["O", 0.1584, 0.4129, 0.7784], ["O", 0.0446, 0.0126, 0.8755], ["O", 0.4162, 0.4345, 0.4828], ["Be", 0.3342, 0.919, 0.4901], ["O", 0.1434, 0.0115, 0.6999], ["O", 0.2405, 0.597, 0.4974], ["Be", 0.1279, 0.4632, 0.4684], ["Ba", 0.8017, 0.4724, 0.5727], ["Be", 0.7101, 0.9218, 0.5214], ["Be", 0.4486, 0.3159, 0.3808], ["O", 0.3252, 0.9366, 0.7185], ["O", 0.4376, 0.206, 0.3381], ["O", 0.3207, 0.9955, 0.4325], ["O", 0.0633, 0.4795, 0.4106], ["O", 0.8133, 0.0094, 0.6581], ["O", 0.9487, 0.4331, 0.2567], ["O", 0.5679, 0.7064, 0.3436], ["O", 0.8222, 0.5426, 0.6766], ["Be", 0.727, 0.2201, 0.4596], ["N", 0.6667, 0.0227, 0.5628], ["Be", 0.2745, 0.7653, 0.7331], ["Be", 0.0483, 0.2513, 0.7577], ["Be", 0.1732, 0.6172, 0.3879], ["Be", 0.5509, 0.4951, 0.5121], ["Be", 0.6945, 0.4087, 0.6911], ["O", 0.7027, 0.3318, 0.3113], ["Be", 0.9302, 0.4885, 0.4496], ["Be", 0.108, 0.2094, 0.4535], ["O", 0.8142, 0.7771, 0.8747], ["Be", 0.5473, 0.942, 0.4362], ["O", 0.0343, 0.895, 0.4519], ["O", 0.5574, 0.5232, 0.5747], ["Be", 0.3763, 0.7004, 0.4739], ["O", 0.4678, 0.1166, 0.8565], ["Be", 0.8546, 0.6789, 0.7015], ["N", 0.7231, 0.2611, 0.8066], ["Be", 0.0558, 0.1597, 0.3565], ["Be", 0.3811, 0.2264, 0.6701], ["O", 0.2934, 0.6098, 0.3608], ["O", 0.7769, 0.3678, 0.4296], ["Be", 0.2468, 0.3496, 0.7942], ["Be", 0.0508, 0.6387, 0.7402], ["O", 0.0922, 0.5913, 0.5918], ["O", 0.7782, 0.1632, 0.2558], ["Be", 0.0118, 0.7029, 0.3464], ["O", 0.8809, 0.2951, 0.3487], ["O", 0.1795, 0.8091, 0.507], ["Be", 0.1394, 0.8581, 0.5572], ["Be", 0.1181, 0.5848, 0.5322], ["O", 0.1771, 0.9637, 0.7995], ["Be", 0.3658, 0.2762, 0.4853], ["O", 0.6467, 0.7558, 0.6305], ["Be", 0.1692, 0.1529, 0.7249], ["Be", 0.6929, 0.0222, 0.6308], ["O", 0.6494, 0.8209, 0.788], ["N", 0.8801, 0.1865, 0.7575], ["Ba", 0.4136, 0.8268, 0.5924], ["Be", 0.0235, 0.3561, 0.3699], ["Be", 0.6424, 0.35, 0.4668], ["O", 0.4703, 0.6649, 0.4387], ["Be", 0.4041, 0.1371, 0.5724], ["Be", 0.689, 0.5403, 0.7705], ["Be", 0.9028, 0.0737, 0.713], ["O", 0.9811, 0.1192, 0.4158], ["Be", 0.2805, 0.4359, 0.3405], ["O", 0.9913, 0.4577, 0.504], ["Ba", 0.8407, 0.025, 0.8535], ["Ba", 0.1107, 0.1718, 0.589], ["Be", 0.8096, 0.1445, 0.5456], ["O", 0.0872, 0.6982, 0.2909], ["O", 0.4255, 0.8503, 0.4802], ["O", 0.575, 0.0231, 0.6657], ["O", 0.9701, 0.4737, 0.764], ["Be", 0.4406, 0.3775, 0.5908], ["O", 0.9682, 0.8128, 0.3516], ["Ba", 0.9782, 0.3839, 0.663], ["Be", 0.2931, 0.8786, 0.3888], ["O", 0.0706, 0.1998, 0.6976], ["O", 0.6744, 0.495, 0.4871], ["N", 0.164, 0.8471, 0.6208], ["Be", 0.5531, 0.1483, 0.6534], ["O", 0.9301, 0.6288, 0.4595], ["Be", 0.7416, 0.4993, 0.3101], ["Be", 0.1813, 0.0337, 0.4304], ["N", 0.7536, 0.7238, 0.4245], ["O", 0.574, 0.0175, 0.7765], ["Be", 0.3042, 0.0689, 0.3398], ["Be", 0.8731, 0.3237, 0.7796], ["Be", 0.2345, 0.793, 0.2897], ["O", 0.4302, 0.7609, 0.8364], ["O", 0.9051, 0.821, 0.659], ["O", 0.37, 0.3455, 0.6457], ["Be", 0.5177, 0.8329, 0.7856], ["O", 0.4872, 0.2702, 0.4388], ["Be", 0.9506, 0.5654, 0.279], ["Be", 0.028, 0.8602, 0.6206], ["Be", 0.6198, 0.6816, 0.5767], ["Be", 0.6746, 0.6653, 0.3671], ["Be", 0.4683, 0.1232, 0.4336], ["O", 0.0312, 0.9073, 0.5595], ["Be", 0.4808, 0.9506, 0.7187], ["Be", 0.9727, 0.3081, 0.5127], ["H", 0.8327, 0.1666, 0.2256], ["H", 0.62, 0.0863, 0.2687], ["H", 0.7859, 0.5394, 0.2194], ["H", 0.0333, 0.4349, 0.2571], ["H", 0.142, 0.6358, 0.911], ["H", 0.9065, 0.8543, 0.8821], ["H", 0.0187, 0.6493, 0.8494], ["H", 0.5058, 0.1956, 0.8791]]}, "structure_after_r2scan": {"lattice_angstrom": [[11.46, 0.0, 0.0], [-5.73, 9.924, 0.0], [0.0, 0.0, 24.509]], "sites_fractional": [["Mo", 0.1316, 0.6883, 0.0803], ["Se", 0.7985, 0.3551, 0.0114], ["Se", 0.7965, 0.3542, 0.1464], ["Mo", 0.2987, 0.0228, 0.0812], ["Se", 0.9666, 0.6902, 0.0115], ["Se", 0.9655, 0.6891, 0.1473], ["Mo", 0.1329, 0.1904, 0.0802], ["Se", 0.7989, 0.8565, 0.0123], ["Se", 0.798, 0.8551, 0.1482], ["Mo", 0.2991, 0.5222, 0.0798], ["Se", 0.9652, 0.1891, 0.0122], ["Se", 0.9666, 0.19, 0.1474], ["Mo", 0.4664, 0.8546, 0.0804], ["Se", 0.1314, 0.5217, 0.0124], ["Se", 0.1329, 0.5221, 0.1479], ["Mo", 0.4647, 0.3556, 0.0793], ["Se", 0.1312, 0.0232, 0.0139], ["Se", 0.1312, 0.0226, 0.1487], ["Mo", 0.6318, 0.6892, 0.0797], ["Se", 0.2983, 0.3558, 0.0116], ["Se", 0.2998, 0.3564, 0.1481], ["Mo", 0.7985, 0.0223, 0.0802], ["Se", 0.4653, 0.6887, 0.0117], ["Se", 0.4655, 0.6879, 0.1483], ["Mo", 0.6309, 0.1878, 0.0791], ["Se", 0.3004, 0.8551, 0.0151], ["Se", 0.2988, 0.8551, 0.1487], ["Mo", 0.7988, 0.5228, 0.0789], ["Se", 0.4636, 0.1877, 0.0118], ["Se", 0.4664, 0.1904, 0.148], ["Mo", 0.9647, 0.8553, 0.0802], ["Se", 0.6315, 0.5227, 0.0114], ["Se", 0.6311, 0.5221, 0.1469], ["Mo", 0.9649, 0.3558, 0.0799], ["Se", 0.6321, 0.021, 0.0118], ["Se", 0.6307, 0.0215, 0.1476], ["O", 0.1454, 0.1877, 0.7898], ["O", 0.4028, 0.4156, 0.7933], ["O", 0.3733, 0.5174, 0.2853], ["O", 0.3968, 0.4163, 0.3779], ["O", 0.1102, 0.3202, 0.4854], ["Be", 0.2882, 0.7225, 0.8424], ["Ba", 0.231, 0.9454, 0.8998], ["Be", 0.2769, 0.9692, 0.6596], ["Be", 0.4232, 0.5033, 0.4311], ["O", 0.0026, 0.7224, 0.8525], ["Be", 0.5869, 0.0991, 0.5332], ["Be", 0.792, 0.861, 0.6477], ["O", 0.7393, 0.6733, 0.7402], ["O", 0.1561, 0.6526, 0.6922], ["Be", 0.5157, 0.5647, 0.3122], ["O", 0.984, 0.044, 0.3115], ["O", 0.6883, 0.9267, 0.448], ["Be", 0.8334, 0.2959, 0.2882], ["O", 0.9401, 0.2512, 0.573], ["Be", 0.4568, 0.7188, 0.3779], ["Be", 0.9148, 0.811, 0.4073], ["O", 0.5924, 0.0958, 0.433], ["O", 0.6415, 0.5445, 0.3251], ["Be", 0.9736, 0.9223, 0.5047], ["Be", 0.0426, 0.9609, 0.3337], ["O", 0.3458, 0.1957, 0.7343], ["O", 0.6827, 0.2883, 0.6568], ["O", 0.3616, 0.7741, 0.2763], ["Be", 0.1234, 0.5258, 0.783], ["O", 0.641, 0.7568, 0.5228], ["O", 0.2368, 0.7111, 0.9034], ["O", 0.4317, 0.7897, 0.7275], ["O", 0.2162, 0.162, 0.4648], ["O", 0.8409, 0.1845, 0.4807], ["O", 0.8217, 0.5561, 0.2502], ["O", 0.4262, 0.0348, 0.5339], ["O", 0.4615, 0.8664, 0.3767], ["O", 0.6635, 0.2526, 0.5144], ["Be", 0.1312, 0.6945, 0.6361], ["Be", 0.7675, 0.8137, 0.7604], ["O", 0.8869, 0.9913, 0.5104], ["N", 0.4054, 0.1152, 0.6367], ["Be", 0.6516, 0.7636, 0.4559], ["O", 0.1802, 0.058, 0.3641], ["Be", 0.4523, 0.3325, 0.7603], ["O", 0.5485, 0.0608, 0.2944], ["Be", 0.5646, 0.2014, 0.3145], ["O", 0.3026, 0.927, 0.3246], ["O", 0.3959, 0.2561, 0.5487], ["Ba", 0.7533, 0.9936, 0.3389], ["Be", 0.5788, 0.1267, 0.8169], ["Be", 0.4383, 0.9107, 0.3153], ["Be", 0.8157, 0.382, 0.3645], ["O", 0.1355, 0.3182, 0.3474], ["Be", 0.7263, 0.1383, 0.7668], ["Be", 0.8607, 0.0606, 0.4579], ["Be", 0.3472, 0.638, 0.297], ["O", 0.9078, 0.9433, 0.7486], ["N", 0.183, 0.6966, 0.7918], ["Ba", 0.5464, 0.6257, 0.8646], ["O", 0.89, 0.5429, 0.3433], ["Be", 0.2649, 0.0215, 0.7446], ["Be", 0.7873, 0.6122, 0.4527], ["Be", 0.1154, 0.0514, 0.8207], ["Be", 0.8434, 0.6647, 0.8544], ["O", 0.5973, 0.4092, 0.7355], ["O", 0.0006, 0.7488, 0.7409], ["O", 0.1569, 0.7388, 0.3977], ["Be", 0.7294, 0.3914, 0.8234], ["N", 0.7285, 0.5224, 0.8329], ["Be", 0.0947, 0.797, 0.7951], ["Be", 0.0778, 0.7608, 0.4554], ["Ba", 0.4844, 0.5886, 0.7004], ["Be", 0.0011, 0.893, 0.7168], ["O", 0.1604, 0.4104, 0.7792], ["O", 0.0481, 0.0143, 0.8755], ["O", 0.4181, 0.4325, 0.4829], ["Be", 0.336, 0.9157, 0.4893], ["O", 0.1464, 0.0103, 0.6999], ["O", 0.2437, 0.593, 0.4968], ["Be", 0.1302, 0.4603, 0.4674], ["Ba", 0.8074, 0.4769, 0.5721], ["Be", 0.712, 0.9185, 0.5205], ["Be", 0.4439, 0.3067, 0.3817], ["O", 0.3285, 0.9344, 0.7185], ["O", 0.4394, 0.201, 0.3381], ["O", 0.3232, 0.9917, 0.4311], ["O", 0.0665, 0.4762, 0.4092], ["O", 0.8169, 0.0071, 0.658], ["O", 0.9539, 0.4279, 0.2563], ["O", 0.5714, 0.7102, 0.3409], ["O", 0.8258, 0.5412, 0.6764], ["Be", 0.7297, 0.2184, 0.4593], ["N", 0.6689, 0.0196, 0.5623], ["Be", 0.2784, 0.7638, 0.7337], ["Be", 0.0522, 0.2513, 0.7569], ["Be", 0.1763, 0.614, 0.3867], ["Be", 0.5529, 0.4944, 0.512], ["Be", 0.6979, 0.4068, 0.6907], ["O", 0.7046, 0.3284, 0.3107], ["Be", 0.9319, 0.486, 0.4493], ["Be", 0.1098, 0.206, 0.4523], ["O", 0.8154, 0.775, 0.8777], ["Be", 0.5497, 0.9395, 0.4363], ["O", 0.0367, 0.892, 0.4505], ["O", 0.5588, 0.5213, 0.5748], ["Be", 0.3807, 0.6971, 0.4739], ["O", 0.4735, 0.114, 0.8589], ["Be", 0.8591, 0.6772, 0.702], ["N", 0.7275, 0.2592, 0.8077], ["Be", 0.0589, 0.1575, 0.3541], ["Be", 0.3843, 0.2236, 0.6704], ["O", 0.296, 0.608, 0.3589], ["O", 0.7797, 0.3664, 0.4288], ["Be", 0.2503, 0.348, 0.7941], ["Be", 0.0539, 0.6373, 0.7407], ["O", 0.0969, 0.5891, 0.5917], ["O", 0.7808, 0.1611, 0.254], ["Be", 0.0159, 0.7014, 0.3448], ["O", 0.8835, 0.2912, 0.3482], ["O", 0.1816, 0.8058, 0.5061], ["Be", 0.1409, 0.8532, 0.5566], ["Be", 0.1219, 0.5803, 0.5323], ["O", 0.1798, 0.9631, 0.7997], ["Be", 0.3673, 0.2737, 0.4853], ["O", 0.6498, 0.7552, 0.6299], ["Be", 0.1716, 0.1513, 0.7242], ["Be", 0.6961, 0.0191, 0.6307], ["O", 0.6525, 0.8188, 0.788], ["N", 0.8836, 0.1859, 0.757], ["Ba", 0.4158, 0.827, 0.5926], ["Be", 0.0276, 0.3527, 0.3689], ["Be", 0.6435, 0.3476, 0.4671], ["O", 0.4719, 0.661, 0.4368], ["Be", 0.4066, 0.1351, 0.5719], ["Be", 0.6938, 0.5379, 0.7711], ["Be", 0.9067, 0.0732, 0.7124], ["O", 0.9835, 0.118, 0.4138], ["Be", 0.288, 0.4282, 0.3384], ["O", 0.9941, 0.4554, 0.5031], ["Ba", 0.8429, 0.0249, 0.8504], ["Ba", 0.116, 0.1722, 0.5874], ["Be", 0.8125, 0.1416, 0.5454], ["O", 0.0882, 0.6954, 0.2881], ["O", 0.4286, 0.8472, 0.4799], ["O", 0.5796, 0.0213, 0.666], ["O", 0.9733, 0.4732, 0.7649], ["Be", 0.4432, 0.3751, 0.5913], ["O", 0.9722, 0.8109, 0.35], ["Ba", 0.9736, 0.3789, 0.6629], ["Be", 0.2994, 0.8743, 0.3877], ["O", 0.0744, 0.1997, 0.6971], ["O", 0.6762, 0.4934, 0.4866], ["N", 0.1679, 0.8447, 0.6204], ["Be", 0.5578, 0.1465, 0.6532], ["O", 0.9322, 0.6263, 0.4583], ["Be", 0.7451, 0.4984, 0.3084], ["Be", 0.1827, 0.0301, 0.4293], ["N", 0.7558, 0.7213, 0.4223], ["O", 0.5776, 0.017, 0.7766], ["Be", 0.3057, 0.064, 0.3392], ["Be", 0.8776, 0.3232, 0.7804], ["Be", 0.2359, 0.7905, 0.2876], ["O", 0.4347, 0.7624, 0.8376], ["O", 0.9084, 0.8192, 0.6591], ["O", 0.3733, 0.3435, 0.6464], ["Be", 0.5202, 0.8309, 0.7857], ["O", 0.4881, 0.2659, 0.4393], ["Be", 0.9536, 0.5602, 0.2779], ["Be", 0.0309, 0.8571, 0.6206], ["Be", 0.6217, 0.6798, 0.5762], ["Be", 0.6773, 0.6663, 0.3649], ["Be", 0.4705, 0.1196, 0.4342], ["O", 0.0307, 0.8999, 0.5588], ["Be", 0.4848, 0.9489, 0.719], ["Be", 0.9746, 0.3051, 0.5119], ["H", 0.8496, 0.1602, 0.2319], ["H", 0.6204, 0.0801, 0.2678], ["H", 0.7814, 0.4889, 0.2222], ["H", 0.038, 0.4289, 0.2599], ["H", 0.1433, 0.6466, 0.9091], ["H", 0.9071, 0.8528, 0.8845], ["H", 0.0196, 0.6482, 0.8482], ["H", 0.5128, 0.1951, 0.8805]]}, "definitions": "The barrier for holes is the channel's valence edge less the insulator's, and that for electrons is the insulator's conduction edge less the channel's. By our own rule, the glass's valence edge passes over one filled level for every 20 anions, which in oxides usually puts it 0.2 to 0.7 eV under the highest, and with nitrogen can put it further. Its conduction edge passes over up to as many empty levels that are spread over fewer than ten atoms.", "run_times": ["r²SCAN and HSE06 on the channel in our DFT code, 2 runs (3 to 12 atoms): 10 to 58 s each on 16 vCPUs (AMD EPYC).", "melt, quench and vibrations of the glass with PET-MAD, 6 runs (143 atoms): 3,518 to 4,256 s each on 4 vCPUs (AMD EPYC).", "r²SCAN relaxation of the glass in our DFT code, 6 runs (143 atoms): 93 to 557 s each on 16 vCPUs (AMD EPYC, Intel Xeon).", "levels of the glass in our DFT code, once with HSE06 and twice with dielectric-dependent PBE0, 6 runs (143 atoms): 152 to 284 s each on 16 vCPUs (AMD EPYC, Intel Xeon).", "melt and quench of the film with PET-MAD, 16 runs (184 atoms): 2,862 to 7,077 s each on 4 vCPUs (AMD EPYC).", "relaxation of the sheet on the film with PET-MAD and D3, 16 runs (220 atoms): 398 to 995 s each on 4 vCPUs (AMD EPYC, Intel Xeon).", "r²SCAN+rVV10 relaxation of the stack in our DFT code, 16 runs (220 atoms): 69 to 180 s each on 16 vCPUs (AMD EPYC, Intel Xeon)."]}